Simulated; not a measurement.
{"formula": "La2Ni3Ga", "space_group": "Fmmm", "property": "plasma frequency and Fermi velocity", "method": {"name": "r²SCAN", "program": "The DFT code and BoltzTraP2 26.3.1", "known_error": "In our tests on 28 metals, its plasma frequencies missed the measured ones by 13% in the median and were mostly too high, most of all in the magnets Fe and FeSn, at 1.7 and 2.6 times the measured."}, "notes": ["BoltzTraP2 interpolated the bands from 2657 irreducible k-points. The sums over the Fermi surface are at 300 K, without spin–orbit coupling. The plasma frequency is Drude's, unscreened. All electrons are taken to have one mean free path λ, which isn't calculated. Correlations that make electrons heavier are left out."], "structure": {"cell": {"a": 8.144, "b": 8.36, "c": 14.224}, "sites": [["La", "8f", 0.25, 0.25, 0.25], ["La", "8g", 0.2418, 0, 0], ["Ni", "8i", 0, 0, 0.1647], ["Ni", "16m", 0, 0.2508, 0.4168], ["Ga", "8i", 0, 0, 0.334]], "relaxed_in": "r²SCAN", "starting_structure": "a calculated one from the Alexandria database"}, "values": {"plasma_frequency_eV": 3.05, "rms_fermi_velocity_1e5_m_per_s": 2.99, "resistivity_times_mean_free_path_1e-16_ohm_m2": 17.4, "lowest_plasma_frequency_eV": 3.03, "highest_plasma_frequency_eV": 3.09, "resistivity_times_mean_free_path_along_best_axis_1e-16_ohm_m2": 16.1, "resistivity_times_mean_free_path_along_worst_axis_1e-16_ohm_m2": 18.8}, "ground_state": {"method": "r²SCAN", "program": "dft", "energy_above_hull_meV_per_atom": 76, "magnetic_order": "none"}, "notes_on_the_results": {"notes": ["The plasma frequency is 3.09 eV along b, 3.04 along c and 3.03 along a, with a root mean square of 3.05. On their own k-mesh, these sums have 0.81 states per eV and atom at the Fermi level.", "The resistivity times λ is 16.1 × 10⁻¹⁶ Ω m² along b, 17.7 along c and 18.8 along a, with a harmonic mean of 17.4.", "The remaining notes are on the crystal's structure and ground state.", "Another structure of this formula, one from Alexandria in space group P6_3/mmc, lies 19 meV per atom below the crystal."]}, "run_times": {"this_property": ["r²SCAN single point with band energies, 11 runs (12 atoms, 180 k-points): from 21 s (bands at 62 k-points) to 1.7 min (bands at 885 k-points) on 16 vCPUs (Intel Xeon), summing to 10 min.", "BoltzTraP2, band interpolation and Boltzmann transport, 5 runs (12 atoms, 7 bands): from 3 s (62 irreducible k-points) to 36 s (2,657 irreducible k-points) on 4 vCPUs, summing to 52 s.", "Together these used 2.7 vCPU-hours."]}}